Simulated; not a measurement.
{"formula": "Si2(CN2)N2", "space_group": "Aea2", "property": "point defect", "of": {"defect": "N on Si's site"}, "method": {"name": "HSE06 supercell at one k-point, with the atoms relaxed from where r²SCAN left them after a search in PBEsol, and corrected for its size, with r²SCAN's changes of energy in a larger supercell of 168 atoms", "program": "VASP 6.6.1, with our DFT code for the band gap and the permittivities, and pydefect 0.10.1 for the correction", "known_error": "This sort of defect wasn't checked systematically, but donors' levels deeper than 0.1 eV were 0.3 eV from measured ones on average, and anion vacancies' 0.5 eV; those tests had no larger supercell and no relaxation in the hybrid."}, "notes": ["Charges from +1 to −3 were calculated, in a supercell of 84 atoms whose images lie 10.9 Å apart. There, at one mean-value k-point, away from Γ, VASP relaxed 27 defect structures with PBEsol, and then, with r²SCAN, the best at each charge that the defect held. A relaxation stops, often at its first step in the second functional, once it is predicted to gain under 4 meV more in the first or 8 meV in the second, and that gain is counted. One that runs out of steps may have up to 50 meV left. The size correction (after Kumagai and Oba) uses a static permittivity of 4.9 to 8.8 by axis.", "Only the nearest neighbours are listed, so longer bonds may be left out.", "The remaining notes are on the crystal's structure and ground state.", "The gap in r²SCAN is typically 20 to 30% too narrow, by our tests."], "caution": "Some of these results are doubtful; see the notes after them.", "values": {"host_band_gap_eV": 5.79, "stable_charges": null, "transition_levels": [{"charges": "+1/0", "above_valence_band_eV": 1.45, "below_conduction_band_eV": 4.35}, {"charges": "0/-1", "above_valence_band_eV": 2.46, "below_conduction_band_eV": 3.33}, {"charges": "-1/-2", "above_valence_band_eV": 3.34, "below_conduction_band_eV": 2.45}, {"charges": "-2/-3", "above_valence_band_eV": 4.3, "below_conduction_band_eV": 1.49}], "capture_of_a_carrier": {"charge_before": 0, "captures": "electron", "zero_phonon_line_eV": 3.33, "relaxation_energy_eV": 1.43, "mean_phonon_energy_meV": 83, "huang_rhys_factor": 17.3, "classical_barrier_to_nonradiative_capture_eV": 0.63, "emission_peak_if_radiative_eV": 1.9, "emission_width_at_300_K_eV": 0.84}}, "structure": {"cell": {"a": 5.469, "b": 13.925, "c": 4.85}, "sites": [["Si", "8b", 0.0971, 0.2023, 0], ["C", "4a", 0, 0, 0.0489], ["N", "8b", 0.0286, 0.0856, 0.0551], ["N", "8b", 0.1257, 0.2281, 0.6543]], "relaxed_in": "r²SCAN", "starting_structure": "a calculated one from the Materials Project"}, "ground_state": {"method": "r²SCAN", "program": "our DFT code", "energy_above_hull_meV_per_atom": 85, "magnetic_order": "none"}, "notes_on_the_results": {"notes": ["VASP then relaxed the perfect cell and five of the defect's structures in HSE06, on the same lattice. The perfect cell's atoms moved by up to 0.02 Å, which gained 0.03 eV, and the defect's structures were given the same moves beforehand. The valence-band top is the perfect cell's highest level, moved by r²SCAN's step from its k-point to the true top. The gap of 5.79 eV is HSE06's by our DFT code on r²SCAN's structure, plus the 0.02 eV by which relaxing widened it at the cell's k-point.", "The study in r²SCAN has these doubts. A separate search, for the crystal's doping limits, found this defect lower in the first supercell, with a formation energy at the valence-band top of 27.55 eV at a charge of −5. So which charges are stable isn't settled, nor is any level or energy that this undercuts. The hybrid started only from its structures, so a level beside a charge of −5 isn't settled here either.", "With r²SCAN, VASP also relaxed the states that are stable or nearly so in a larger supercell, of 168 atoms whose images lie 13.9 Å apart, and corrected them likewise. That changed their energies by −0.06 eV at +1, 0.00 eV at 0, −0.03 eV at −1, +0.08 eV at −2 and +0.02 eV at −3. HSE06 wasn't run in that cell, and its energies at those charges are given the same changes. A still larger cell might move a level by up to as much again, either way.", "As the Fermi level rises through the gap, the defect's charge seems to go from +1 to 0, then −1, then −2, then −3. (+1/0) lies 1.45 eV above the valence-band top and 4.35 eV below the conduction-band bottom. (0/−1) lies 2.46 eV above the valence-band top and 3.33 eV below the conduction-band bottom. (−1/−2) lies 3.34 eV above the valence-band top and 2.45 eV below the conduction-band bottom. (−2/−3) lies 4.30 eV above the valence-band top and 1.49 eV below the conduction-band bottom.", "Counting from the valence-band top, the study from r²SCAN's energies, in HSE06's gap of 5.77 eV on r²SCAN's structure, has (+1/0) at 1.60 eV; (0/−1) at 2.44 eV; (−1/−2) at 3.11 eV; (−2/−3) at 4.33 eV.", "At a charge of +1, it has 3 N at 1.32 to 1.36 Å, where Si had 4 N at 1.69 to 1.73 Å, and lies 0.8 Å off the site. At a charge of 0, with one unpaired electron and 57% of the atoms' spin on one N, it has 3 N at 1.38 Å, where Si had 4 N at 1.69 to 1.73 Å, and lies 0.8 Å off the site, and one Si atom has moved 1.2 Å towards the defect's site. At a charge of −1, it has 3 N at 1.44 to 1.50 Å, where Si had 4 N at 1.69 to 1.73 Å, and lies 1.1 Å off the site, and one Si atom has moved 1.2 Å towards the defect's site. At a charge of −2, with one unpaired electron and 75% of the atoms' spin on one N, it has 2 N at 1.40 Å, where Si had 4 N at 1.69 to 1.73 Å, and lies 0.5 Å off the site, and one N atom has moved 1.3 Å away from the defect's site. At a charge of −3, it has 2 N at 1.45 to 1.53 Å, where Si had 4 N at 1.69 to 1.73 Å, and lies 1.3 Å off the site, and one Si atom has moved 1.3 Å towards the defect's site.", "The defect's own relaxation in HSE06 gained 0.06 eV at +1, 0.03 eV at 0, 0.05 eV at −1, 0.04 eV at −2 and 0.05 eV at −3.", "At a charge of 0 the defect can capture an electron from the conduction-band bottom, which frees 3.33 eV. The atoms then move, by 2.0 amu^½ Å in mass-weighted distance, and give 1.43 eV to phonons, so the emission peaks at 1.90 eV. Of that relaxation, 0.26 eV is the correction for the cell's size, mostly for the ions' polarisation beyond it. The motion and its forces are only those within the cell. By the forces that set off that motion, the phonons' mean energy is 83 meV, and so the Huang–Rhys factor is 17. That makes the band 0.81 eV wide at half its height in the cold, and 0.84 eV at 300 K. The two states' parabolas cross 0.63 eV up, which is the classical barrier to capture without light. Any error in HSE06's gap passes into these energies. Stiff modes rule the phonons' mean energy, so the Huang–Rhys factor is a lower bound. In our one test, HSE06 put the emission of C in GaN 0.6 eV too low.", "In the study in r²SCAN, the last electron at a charge of −3 is bound hardly more deeply, if at all, than one that traps itself in the perfect crystal, which gains 1.38 eV with its self-interaction avoided. So it may belong or pass to the host, and that charge may not be stable. HSE06 often makes so wide a gap too narrow, by a few tenths of an eV or, in the widest, by over 2 eV, so levels may lie further from one edge or both than is given, and one just inside the true gap may be missed."]}, "run_times": {"this_property": ["Our DFT code, r²SCAN single point (14 atoms, 75 k-points): 8 s on 4 vCPUs (AMD EPYC).", "Our DFT code, HSE06 single point with band energies (14 atoms, 36 k-points, bands at 5 k-points): 26 s on 16 vCPUs (AMD EPYC).", "Our DFT code, r²SCAN single point with band energies (14 atoms, 144 k-points, bands at 4 k-points): 12 s on 4 vCPUs (AMD EPYC).", "Our DFT code, r²SCAN DFPT Γ-point phonons, permittivity and Born charges with their ground state (14 atoms, 75 k-points, 75-point k-mesh for the density and further k-points of its own for the field's response): 12 s on 16 vCPUs (AMD EPYC).", "pydefect, finite-size charge corrections, 38 runs: 1 to 3 s each on 4 vCPUs, summing to 76 s.", "Its runs, timed or not, include those on the perfect crystal, and the semilocal search for the defect's structures."]}}